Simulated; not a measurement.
{"formula": "KTlAgCl6", "space_group": "C2", "property": "band gap", "method": {"name": "HSE06, without phonons or spin–orbit coupling, but for the values that name the coupling", "program": "dft", "known_error": "We have no test on such magnets, and in our tests on 44 magnetic insulators of 3d metals HSE06 missed the measured gap by 0.7 eV on average."}, "notes": ["Whether the gap is direct is judged in the zone of the magnetic cell, which is twice as large as the crystal's primitive cell and folds its bands.", "That is with the moments along c, and is only an estimate, since a magnet's band edges may be other states in the two methods.", "The remaining notes are on the crystal's structure and ground state.", "r²SCAN+rVV10 can choose the wrong magnetic order, or give one to a crystal that really has none."], "caution": "The crystal's structure or ground state is in some doubt; see the notes after the results.", "structure": {"cell": {"a": 7.087, "b": 11.071, "c": 6.623, "beta": 95.31}, "sites": [["K", "2a", 0, 0, 0], ["Tl", "2b", 0, 0.6651, 0.5], ["Ag", "2b", 0, 0.3176, 0.5], ["Cl", "4c", 0.1237, 0.48, 0.7292], ["Cl", "4c", 0.1803, 0.8001, 0.7527], ["Cl", "4c", 0.1881, 0.1645, 0.7015]], "relaxed_in": "r²SCAN+rVV10", "starting_structure": "a calculated one from the Alexandria database"}, "values": {"band_gap_eV": 1.64, "gap_type": "indirect", "least_direct_gap_eV": 1.73, "band_gap_with_spin_orbit_eV": 1.63, "sizes_of_the_largest_moments_within_atomic_spheres_μB": {"Ag": 0.43, "Cl": 0.12}}, "ground_state": {"method": "r²SCAN+rVV10", "program": "dft", "energy_above_hull_meV_per_atom": 34, "band_gap_eV": 0.65, "band_gap_with_spin_orbit_eV": 0.65, "magnetic_order": "antiferromagnetic", "kind_of_order_is_decided_in_this_method": false}, "notes_on_the_results": {"notes": ["The gap with spin–orbit coupling is HSE06's, less the 0.01 eV that the coupling takes from the gap in r²SCAN+rVV10 on this structure.", "The remaining notes are on the crystal's structure and ground state.", "The magnetic order is undecided, since the lowest states are too close to rank with confidence.", "The gap depends on the order: in r²SCAN+rVV10 and on the same k-points, another state, with a net moment of 1.0 μB per formula unit, has a gap that is 0.11 eV narrower."]}, "run_times": {"this_property": ["HSE06 single point with band energies (18 atoms, 20 k-points, bands at 9 k-points, spin-polarised): 1.9 min on 16 vCPUs (Intel Xeon)."]}}